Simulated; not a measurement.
{"formula": "ScTi4N5", "space_group": "Immm", "property": "surface energy and work function", "of": {"face": "(0 1 1)", "termination": "half a plane of Sc, with N at 0.43 Å beneath it as cut"}, "method": {"name": "r²SCAN on a slab", "program": "dft", "known_error": "In our r²SCAN tests, work functions were 0.2 eV too low on average and up to 0.7 (37 faces of 16 crystals), and five elements' mean surface energies within 21% of measurement; compounds' are untested."}, "notes": ["The surface stress is rough: in our test on one face of a metal, it went from 0.8 to 1.9 N/m with the mesh and the thickness.", "The cut leaves half of one plane on each side, and a face that ends in a whole plane can have very different values.", "The cut breaks 25.2 Ti–Ti (2.99 to 3.03 Å), 21.0 Sc–Ti (3.05 to 3.07 Å), 16.8 Ti–N (2.14 Å), 12.6 Sc–N (2.14 to 2.19 Å) and 4.2 Sc–Sc (3.02 Å) bonds per nm², for the two new faces together.", "The slab is bare and stoichiometric. A learned potential (PET-OMat) chose its cut and starting positions, from which r²SCAN relaxed it. A reconstruction may have been missed, and no other thickness was tried."], "structure": {"cell": {"a": 3.025, "b": 4.285, "c": 15.128}, "sites": [["Sc", "2a", 0, 0, 0], ["Ti", "4i", 0, 0, 0.2028], ["Ti", "4i", 0, 0, 0.3975], ["N", "2d", 0.5, 0, 0.5], ["N", "4j", 0.5, 0, 0.1044], ["N", "4j", 0.5, 0, 0.3001]], "relaxed_in": "r²SCAN", "starting_structure": "a calculated one from the Alexandria database", "slab": {"atoms": 60, "thickness_A": 12.4, "surface_cell": {"a": 6.05, "b": 8.01, "gamma": 79.1}}}, "values": {"surface_energy_J_per_m2": 2.12, "work_function_eV": 2.13, "tensile_surface_stress_averaged_over_directions_N_per_m": 2.4, "outer_atoms_move_out_from_slab_middle_A": {"Sc": 0.03}}, "ground_state": {"method": "r²SCAN", "program": "dft", "energy_above_hull_meV_per_atom": 13, "magnetic_order": "none"}, "notes_on_the_results": {"notes": ["Another cut of this face gives 2.2 J/m², as the mean of its two sides.", "Another cut of this face gives 1.91 J/m²."]}, "run_times": {"this_property": ["The learned potential PET-OMat, first guess at the structure, which DFT may not use (10 atoms): 7 s on 4 vCPUs (Intel Xeon).", "The learned potential PET-OMat, screening and relaxations of candidate slabs, 3 runs (at most 112 atoms): from 31 s (1 face) to 1.8 min (14 faces) on 16 vCPUs (Intel Xeon), summing to 3.0 min.", "r²SCAN relaxation in a fixed cell (50 atoms, 36 k-points, cell with vacuum, 6 steps): 1.8 min on 4 vCPUs (Intel Xeon 6975P-C).", "r²SCAN single point (50 atoms, 72 k-points, cell with vacuum): 4 s on one H100 GPU.", "r²SCAN single point (10 atoms, 2,232 k-points): 84 s on 4 vCPUs (Intel Xeon Platinum 8488C).", "r²SCAN relaxation in a fixed cell, 4 runs (cell with vacuum, 5 steps): from 23 s (40 atoms, 54 k-points) to 68 s (60 atoms, 30 k-points) on 16 vCPUs (AMD EPYC), summing to 3.6 min.", "r²SCAN single point, 7 runs: from 23 s (40 atoms, 117 k-points, cell with vacuum) to 1.7 min (60 atoms, 63 k-points, cell with vacuum) on 16 vCPUs (AMD EPYC), summing to 6.2 min.", "Together these used 3.6 vCPU-hours and 4 s of an H100.", "These runs were for 5 cuts of its faces together."]}}